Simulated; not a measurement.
{"formula": "B", "space_group": "R-3m", "property": "refractive index and optical absorption", "method": {"name": "r²SCAN by independent particles, moved to HSE06's gap, without excitons, local fields, phonons or spin–orbit coupling", "program": "dft", "known_error": "In our tests on 54 crystals with direct gaps over 1.2 eV, it missed the refractive index measured below the gap by 3% on average, while Abbe numbers were about a quarter too high, and absorption near the edge was often only half the measured."}, "notes": ["The onsets share the error of HSE06's gap. In our tests on 150 semiconductors to which it gave 1 to 4 eV, HSE06 missed the measured gap by 0.3 eV on average, and was up to about 1 eV too narrow in ionic ones.", "Coordinates of k are in the reciprocal axes of the conventional cell.", "The remaining notes are on the crystal's structure and ground state.", "The gap in r²SCAN is typically 20 to 30% too narrow, by our tests."], "caution": "Some of these results are doubtful; see the notes after them.", "structure": {"cell": {"a": 4.899, "c": 12.514}, "sites": [["B", "18h", 0.1185, 0.8815, 0.3914], ["B", "18h", 0.1371, 0.8629, 0.1424]], "relaxed_in": "r²SCAN", "starting_structure": "a measured one from the Crystallography Open Database"}, "values": {"refractive_index_at_long_wavelengths": 2.95, "electronic_permittivity": 8.72, "refractive_index_at_589_nm": 3.12, "refractive_index_at_589_nm_by_polarisation": {"across c": 3.26, "along c": 2.82}, "birefringence_at_long_wavelengths": 0.366, "birefringence_at_589_nm": 0.437, "abbe_number": null, "onset_of_direct_absorption_at_1_per_μm_eV": 3.35, "onset_above_band_gap_eV": 1.25, "onset_of_direct_absorption_at_10_per_μm_eV": 3.77, "direct_absorption_at_589_nm_per_μm": 0, "efficiency_of_an_ideal_solar_cell_0.5_μm_thick_by_direct_absorption_percent": 1.5}, "measured": ["Measured on B (beta-rhombohedral, R-3m): electronic permittivity 8.4 (polycrystal, short-wavelength side of the 21 um absorption band).", "Measured on B (phase not stated): refractive index 3.4.", "Measured on B (phase not stated): refractive index 3.08.", "Measured on B (β-B, R-3m): refractive index 3.2 (at 1000 nm)."], "ground_state": {"method": "r²SCAN", "program": "dft", "energy_above_hull_meV_per_atom": 0, "magnetic_order": "none"}, "notes_on_the_results": {"notes": ["Every transition is moved up by 0.46 eV, which makes the least direct gap 2.50 eV, as in HSE06. The band gap in HSE06 is 2.10 eV, and without phonons nothing is absorbed between the two.", "The transition across r²SCAN's least direct gap, at a point near k = (0, 0, 0.33), is forbidden or nearly so: its Kane energy 2|p|²/m is under 0.01 eV. No transition at that point up to 3.0 eV higher has a mean Kane energy of 1 eV.", "Direct absorption that is under 1 per μm, but can still matter in a thick piece, begins at the least direct gap of 2.50 eV.", "Some polarisation reaches 1 per μm at 3.33 eV, and at 3.56 eV all of them do, a spread of 0.22 eV. By axis, it is first reached at 3.33 eV across c and 3.56 eV along c.", "Up to 9 eV, the mean ε₂, smoothed, has peaks of 12 at 5.0 eV and 14 at 6.2 eV.", "The mean index rises by 0.1376 from 656 to 486 nm, for an Abbe number of 15.4, which doesn't count, since the crystal absorbs at or near those wavelengths.", "Sunlight (AM1.5G) offers 12.5 mA/cm² above the band gap of 2.10 eV, of which a film 500 nm thick on a mirror, with no reflection at its front, absorbs 0.9. With only the radiative loss of a perfect absorber with that gap, a film's efficiency would be 1.5%. That counts only direct absorption. With so indirect a gap a real film also absorbs with a phonon's help, as silicon does, and could be far more efficient.", "The remaining notes are on the crystal's structure and ground state.", "Learned potentials relaxed some other structures of this formula and put them higher, and DFT didn't calculate them, so one may still be lower."]}, "run_times": {"this_property": ["HSE06 single point with band energies (12 atoms, 5×5×5 k-mesh, bands at 5 k-points): 18 s on 16 vCPUs (Intel Xeon).", "r²SCAN single point with independent-particle optics, 2 runs (12 atoms, 6×6×6 k-mesh): 2 s (1 k-point for the optics, 16 empty bands) and 64 s (26 empty bands) on 4 vCPUs (AMD EPYC).", "Together these used 9.2 vCPU-minutes."]}}